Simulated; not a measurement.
{"formula": "TbAg2Si2", "space_group": "I4/mmm", "property": "plasma frequency and Fermi velocity", "method": {"name": "r²SCAN", "program": "Our DFT code and BoltzTraP2 26.3.1", "known_error": "In our tests on 28 metals, its plasma frequencies missed the measured ones by 13% in the median and were mostly too high, most of all in the magnets Fe and FeSn, at 1.7 and 2.6 times the measured."}, "notes": ["BoltzTraP2 interpolated the bands from 210 irreducible k-points. The sums over the Fermi surface are at 300 K, without spin–orbit coupling. The plasma frequency is Drude's, unscreened. All electrons are taken to have one mean free path λ, which isn't calculated. Correlations that make electrons heavier are left out.", "The remaining notes are on the crystal's structure and ground state.", "Tb is calculated as trivalent, with its 4f electrons held in the core, so their moment and levels are left out. Its PAW file is pslibrary's, regenerated with an added f projector that was set by agreement with VASP."], "values": {"plasma_frequency_eV": 4.48, "rms_fermi_velocity_1e5_m_per_s": 8.66, "resistivity_times_mean_free_path_1e-16_ohm_m2": 21.6, "lowest_plasma_frequency_eV": 4.22, "highest_plasma_frequency_eV": 4.61, "resistivity_times_mean_free_path_along_best_axis_1e-16_ohm_m2": 21.4, "resistivity_times_mean_free_path_along_worst_axis_1e-16_ohm_m2": 21.8}, "structure": {"cell": {"a": 4.141, "c": 10.711}, "sites": [["Tb", "2a", 0, 0, 0], ["Ag", "4d", 0, 0.5, 0.25], ["Si", "4e", 0, 0, 0.3934]], "relaxed_in": "r²SCAN", "starting_structure": "a measured one from the Crystallography Open Database"}, "ground_state": {"method": "r²SCAN", "program": "our DFT code", "energy_above_hull_meV_per_atom": 0, "magnetic_order_without_4f_moments": "none"}, "notes_on_the_results": {"notes": ["The plasma frequency is 4.61 eV in the ab plane and 4.22 along c, with a root mean square of 4.48.", "The resistivity times λ is 21.8 × 10⁻¹⁶ Ω m² in the ab plane and 21.4 along c, with a harmonic mean of 21.6."]}, "run_times": {"this_property": ["Our DFT code, r²SCAN single point with band energies, 3 runs (5 atoms, 512 k-points): from 8 s (bands at 89 k-points) to 15 s (bands at 320 k-points) on 4 vCPUs (AMD EPYC), summing to 34 s.", "BoltzTraP2, band interpolation and Boltzmann transport, 2 runs (5 atoms, 3 bands): 7 s (89 irreducible k-points) and 7 s (210 irreducible k-points) on 4 vCPUs (Intel Xeon).", "Together these used 3.2 vCPU-minutes."]}}